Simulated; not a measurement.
{"formula": "Ba5CrN5", "space_group": "C2/m", "property": "vacancy", "of": {"defect": "Cr vacancy", "charge": 0}, "method": {"name": "r²SCAN+rVV10 supercell, relaxed in a fixed cell", "program": "dft", "known_error": "In 25 pure metals the vacancy's energy was 0.3 eV from the measured one on average and up to 1.1 eV off, and five vacancies other than O's in compounds with a gap were 0.2 to 1.1 eV too low; no alloy or metallic compound was checked, and of magnetic compounds only two oxides, whose O vacancies were 0.3 and 0.9 eV too high."}, "notes": ["It is in a supercell of 66 atoms that repeats every 11.3 Å.", "In the compound the chemical potential of Cr is at most its element's, and wherever it is lower, the vacancy costs less by as much.", "Only the neutral defect was calculated, though in a crystal with a gap a charged one may cost less."], "caution": "The crystal's structure or ground state is in some doubt; see the notes after the results.", "structure": {"cell": {"a": 10.524, "b": 11.676, "c": 9.368, "beta": 111.1}, "sites": [["Ba", "4i", 0.0758, 0, 0.2019], ["Ba", "4i", 0.3363, 0, 0.0065], ["Ba", "4i", 0.3873, 0, 0.6157], ["Ba", "8j", 0.1705, 0.2647, 0.7562], ["Cr", "4g", 0, 0.2424, 0], ["N", "4i", 0.3496, 0, 0.3111], ["N", "8j", 0.0589, 0.3281, 0.1622], ["N", "8j", 0.1299, 0.1535, 0.9922]], "relaxed_in": "r²SCAN+rVV10", "starting_structure": "a calculated one from the Materials Project"}, "values": {"formation_energy_with_its_atom_put_in_its_element_eV": 6.07, "the_same_with_no_atom_moved_eV": 12.56, "element_as": "antiferromagnetic bcc Cr (space group Im-3m)", "change_of_net_moment_muB": null}, "ground_state": {"method": "r²SCAN+rVV10", "program": "dft", "energy_above_hull_meV_per_atom": 0, "magnetic_order": "none"}, "notes_on_the_results": {"notes": ["Relaxing moves the nearest atoms: 4 N by 0.05 to 1.25 Å inwards. That counts only the distance from the site, and the whole move is up to 2.07 Å. The distances that shorten by 0.4 Å or more, to under 3.6 Å, are 3 N–N from 2.85 to 1.35 Å, 1 Ba–N from 4.98 to 3.06 Å, 1 Ba–N from 3.85 to 3.09 Å, 2 Ba–N from 4.43 to 3.34 Å, 1 Ba–N from 4.60 to 3.35 Å and 3 N–N from 2.83 to 2.34 Å.", "It has a moment of 2.00 μB. A state with spin is lowest for the perfect supercell too, so its moment is unsure. The crystal's gap in r²SCAN+rVV10 is 0.21 eV, and the vacancy leaves no level deep in it, and no free electrons or holes.", "Its cell has spin, and the perfect supercell too gains 0.20 eV by a weak, widely spread spin density, so it is set against that state. That gain is on the relaxation's coarser k-points, and either cell may have a lower pattern of spins, so it is rough. It doesn't show that the real crystal is magnetic. A learned potential (PET-OMat) gave DFT its first guess. It also pushed the atoms around this vacancy to look for other minima, and the lowest that it reached in that way led DFT to a higher form. Six further starting structures for DFT had a new bond between two of the vacancy's anions, or one anion moved into the empty site. One of the second kind gave the lowest form. Also relaxed: the same site from a starting structure with an anion in the empty site, 0.29 eV higher (its largest move is N's 2.15 Å, its shortest new contact is N–N at 1.34 Å and its highest filled level lies about 0.2 eV above the valence band); the same site from a pushed guess, 0.40 eV higher (its largest move is N's 1.91 Å and its shortest new contact is N–N at 1.30 Å); the same site from a starting structure with bonded anions, 0.47 eV higher (its largest move is N's 1.82 Å and its shortest new contact is N–N at 1.31 Å); the same site from a starting structure with bonded anions, 1.45 eV higher; the same site from a starting structure with bonded anions, 1.75 eV higher; the same site from a starting structure with bonded anions, 1.86 eV higher; the same site from the undistorted crystal, 3.37 eV higher.", "The remaining notes are on the crystal's structure and ground state.", "In r²SCAN+rVV10, a gap as narrow as this crystal's is often half the real one, or less."]}, "run_times": {"this_property": ["The learned potential PET-OMat, relaxations of a supercell with a vacancy (65 atoms, 1 defect position): 50 s on 16 vCPUs (AMD EPYC).", "r²SCAN+rVV10 relaxation in a fixed cell, 17 runs (6 k-points): from 35 s (66 atoms, 5 steps) to 2.9 min (65 atoms, spin-polarised, 11 steps) on 16 vCPUs (AMD EPYC), summing to 28 min.", "r²SCAN+rVV10 single point, 23 runs: from 13 s (22 atoms, 108 k-points) to 4.1 min (65 atoms, 36 k-points, spin-polarised) on 16 vCPUs (AMD EPYC), summing to 33 min.", "r²SCAN+rVV10 single point (22 atoms, 18 k-points): 14 s on 4 vCPUs (AMD EPYC).", "r²SCAN+rVV10 single point, 3 runs (6 k-points): from 2.9 min (66 atoms) to 13 min (65 atoms, spin-polarised) on 4 vCPUs (Intel Xeon), summing to 26 min.", "Together these used 18 vCPU-hours.", "Its runs, timed or not, include those on the perfect crystal, but not any shared ones behind its element's energy."]}}